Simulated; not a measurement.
{"material": "amorphous Hf₅₄Mg₃₁Al₁₅ oxynitride with 35% N", "family": "amorphous high-κ oxides", "design": {"base": "Hf", "second": "Al", "second_percent": 15, "third": "Mg", "third_percent": 31, "fourth": null, "fourth_percent": 0, "nitrogen": 35}, "nominal_atomic_percent": {"Al": 6.32, "Hf": 22.74, "Mg": 13.06, "N": 20.26, "O": 37.63}, "method": "The learned potential PET-MAD-S 1.6 cooled 6 melts of about 100 atoms (starting temperature 3800 to 4500 K) at 84 to 280 K/ps, with its pressure corrected to DFT's, to 45% of their starting temperature, and then to 300 K in a few ps. r²SCAN+rVV10 then relaxed each glass's atoms and volume at 0 K. Springs kept the hot anions from pairing. So fast a quench leaves more disorder than a real glass has, and the composition may really crystallise or unmix. VASP then calculated the cells in r²SCAN+rVV10 at one k-point, without spin. A cell counts as relaxed if no force is over 0.15 eV/Å. A learned potential proposes how the ions follow a strain or a field, and directions in which it slides are pinned. That can leave one cell's modulus a fifth too high. The moduli are Voigt's averages, an upper bound. Neighbours are counted within 1.32 times the cation's usual distance to its three nearest anions, and their means are over the cations. The mean bond length averages each kind of bond's median. The formation energy is from the elements' crystals and molecules, whose runs had their own cutoff and k-meshes, with no correction. The electrons' responses are plain r²SCAN's. The spectrum is of independent electrons on a finer mesh, with the empty bands raised by HSE06's shift. Tauc's line is fitted where α is 30,000 to 200,000 per cm, and no gap is given where it ends well below the cells' lowest transitions. The index is at 633 nm, from ε∞ in a finite field, with that spectrum's dispersion.", "check_against_measurements": {"summary": "Against measurements on dense films and bulk glasses of oxides and oxynitrides, this method's mean error, and its root-mean-square error in a change, were: density 1% low and 5% (45 cases); Young's modulus 18% low and 21% (29 cases); index 1% high and 3% (34 cases); dielectric constant κ 3% low and 37% (76 cases); Tauc gap 13% low and 23% (31 cases, and 1 with no value). Over amorphous materials of all sorts, they were 1% high and 2% for 50 bond lengths, and 1% high and 13% for 53 coordination numbers. No formation energy or thermal conductivity was compared.", "properties": {"density": {"bar": "met", "least_change_taken_as_resolved": "12%"}, "Young's modulus": {"bar": "missed, with an error in a change of 21% (23% among films), against a bar of 11% and 64% for predicting no change", "least_change_taken_as_resolved": "26%"}, "refractive index": {"bar": "missed, with an error in a change of 4.1% among films, against a bar of 3.5% and 19% for predicting no change", "least_change_taken_as_resolved": "7%"}, "dielectric constant κ": {"bar": "missed, with an error in a change of 37% (45% among films), against a bar of 15% and 90% for predicting no change", "least_change_taken_as_resolved": "57%"}, "Tauc gap": {"bar": "missed, with an error in a change of 23%, against a bar of 9% and 39% for predicting no change", "least_change_taken_as_resolved": "26%"}, "mean bond length": {"bar": "missed, with an error in a change of 2.7% among films, against a bar of 2% and 22% for predicting no change", "least_change_taken_as_resolved": "4%"}, "mean coordination number": {"bar": "missed, with an error in a change of 13% (15% among films), against a bar of 10% and 69% for predicting no change", "least_change_taken_as_resolved": "17%"}}}, "density_g_per_cm3": {"mean": 7.316, "standard_error": 0.035, "cells": 6}, "youngs_modulus_gpa": {"mean": 156.06, "standard_error": 5.442, "cells": 6}, "refractive_index": {"mean": 2.166, "standard_error": 0.01, "cells": 4}, "static_dielectric_constant": {"mean": 17.785, "standard_error": 0.566, "cells": 4}, "tauc_gap_ev": {"mean": 3.627, "standard_error": 0.143, "cells": 4}, "mean_coordination": {"mean": 5.249, "standard_error": 0.016, "cells": 6}, "mean_bond_length_angstrom": {"mean": 2.071, "standard_error": 0.003, "cells": 6}, "formation_energy_ev_per_atom": {"mean": -2.714, "standard_error": 0.006, "cells": 6}, "reuss_lower_bound_on_youngs_modulus_gpa": 144.665, "neighbours": {"Al": {"N": {"number": 1.526, "median_distance_angstrom": 1.866}, "O": {"number": 2.711, "median_distance_angstrom": 1.812}}, "Hf": {"N": {"number": 2.438, "median_distance_angstrom": 2.125}, "O": {"number": 3.328, "median_distance_angstrom": 2.122}}, "Mg": {"N": {"number": 1.423, "median_distance_angstrom": 2.124}, "O": {"number": 3.41, "median_distance_angstrom": 2.036}}, "N": {"Al": {"number": 0.475, "median_distance_angstrom": 1.866}, "Hf": {"number": 2.738, "median_distance_angstrom": 2.125}, "Mg": {"number": 0.91, "median_distance_angstrom": 2.124}}, "O": {"Al": {"number": 0.456, "median_distance_angstrom": 1.812}, "Hf": {"number": 2.018, "median_distance_angstrom": 2.122}, "Mg": {"number": 1.177, "median_distance_angstrom": 2.036}}}, "spectrum": {"note": "Near and below the gap it includes the defect states that so fast a quench leaves.", "photon_energy_ev": [2.6, 3.1, 3.6, 4.1, 4.6, 5.1, 5.6, 6.1, 6.6], "epsilon_2": [0.0, 0.0, 0.001, 0.159, 0.968, 1.72, 2.911, 3.842, 4.598]}, "notes_on_the_results": {"remarks": ["1 of the 6 melts showed Bragg peaks at first, and ended amorphous only when cooled again, faster.", "HSE06's highest filled and lowest empty levels at Γ, which may be a defect's, lie 3.64, 3.78, 3.95, 4.13 eV apart in the cells. It puts the six levels on each side of the gap 0.84 eV further apart, on average, than r²SCAN does.", "Tauc's line is fitted to the cells' mean r²SCAN spectrum of independent electrons, raised by that much, where α is 30,000 to 200,000 cm⁻¹. α first reaches 10,000 cm⁻¹ at 4.10 eV and 100,000 cm⁻¹ at 4.80 eV.", "The cells' own indices are 2.176, 2.170, 2.179, 2.137, and those cells' mean density is 7.354 g/cm³."]}, "run_times": ["melt and quench on the learned potential PET-MAD-S 1.6 (with VASP's single points, to correct its pressure), 6 runs (97 to 102 atoms): 7,623 to 10,563 s each on 4 vCPUs (AMD EPYC).", "r²SCAN+rVV10 relaxation in VASP, 6 runs (97 to 102 atoms): 304 to 1,082 s each on 16 vCPUs (AMD EPYC, Intel Xeon).", "r²SCAN response to a field in VASP, 4 runs (97 to 102 atoms): 780 to 1,699 s each on 16 vCPUs (AMD EPYC, Intel Xeon).", "r²SCAN+rVV10 force constants in VASP, 4 runs (97 to 102 atoms): 449 to 2,287 s each on 16 vCPUs (AMD EPYC, Intel Xeon).", "r²SCAN+rVV10 elastic constants in VASP, 6 runs (97 to 102 atoms): 801 to 1,106 s each on 16 vCPUs (AMD EPYC, Intel Xeon).", "HSE06 levels in VASP, 4 runs (97 to 102 atoms): 167 to 271 s each on 16 vCPUs (AMD EPYC, Intel Xeon).", "r²SCAN optical spectrum in VASP, 4 runs (97 to 102 atoms): 353 to 577 s each on 16 vCPUs (AMD EPYC, Intel Xeon)."]}